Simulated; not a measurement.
{"formula": "TbCu4Au", "space_group": "F-43m", "property": "surface energy and work function", "of": {"face": "(1 0 0)", "termination": "half a plane of Au, with 2 Cu at 0.89 Å beneath it as cut"}, "method": {"name": "r²SCAN on a slab", "program": "our DFT code", "known_error": "In our r²SCAN tests, work functions were 0.2 eV too low on average and up to 0.7 (37 faces of 16 crystals), and five elements' mean surface energies within 21% of measurement; compounds' are untested."}, "notes": ["The surface stress is rough: in our test on one face of a metal, it went from 0.8 to 1.9 N/m with the mesh and the thickness.", "The cut leaves half of one plane on each side, and a face that ends in a whole plane can have very different values.", "The cut breaks 24.0 Cu–Au (2.93 Å), 16.0 Cu–Cu (2.52 Å), 16.0 Tb–Cu (2.93 Å) and 8.0 Tb–Au (3.06 Å) bonds per nm², for the two new faces together.", "The slab is bare and stoichiometric. A learned potential (PET-OMat) chose its cut and starting positions, from which r²SCAN relaxed it. A reconstruction may have been missed, and no other thickness was tried.", "The values leave out spin–orbit coupling.", "The remaining notes are on the crystal's structure and ground state.", "Tb is calculated as trivalent, with its 4f electrons held in the core, so their moment and levels are left out. Its PAW file is pslibrary's, regenerated with an added f projector that was set by agreement with VASP.", "The ground state's values with spin–orbit coupling are our DFT code's without it, plus the changes that VASP finds in r²SCAN, since our DFT code can't add it with our PAW files that hold 4f electrons in the core."], "structure": {"cell": {"a": 7.065}, "sites": [["Tb", "4a", 0, 0, 0], ["Cu", "16e", 0.624, 0.624, 0.624], ["Au", "4c", 0.25, 0.25, 0.25]], "relaxed_in": "r²SCAN", "starting_structure": "a calculated one from the Materials Project", "slab": {"atoms": 48, "thickness_A": 14.1, "surface_cell": {"a": 7.07, "b": 7.07, "gamma": 90.0}}}, "values": {"surface_energy_J_per_m2": 1.54, "work_function_eV": 4.45, "tensile_surface_stress_averaged_over_directions_N_per_m": 0.8, "outer_atoms_move_out_from_slab_middle_A": {"Au": -0.34}}, "ground_state": {"method": "r²SCAN", "program": "our DFT code", "energy_above_hull_meV_per_atom": 0, "magnetic_order_without_4f_moments": "none"}, "notes_on_the_results": {"notes": ["Another cut of this face gives 1.63 J/m², as the mean of its two sides.", "Another cut of this face gives 1.57 J/m², as the mean of its two sides."]}, "run_times": {"this_property": ["The learned potential PET-OMat, first guess at the structure, which DFT may not use (6 atoms): 9 s on 4 vCPUs (AMD EPYC).", "The learned potential PET-OMat, screening and relaxations of candidate slabs, 3 runs (at most 112 atoms): from 52 s (1 face) to 3.9 min (7 faces) on 16 vCPUs, summing to 5.8 min.", "Our DFT code, r²SCAN relaxation in a fixed cell, 7 runs (cell with vacuum): from 27 s (24 atoms, 64 k-points, 4 steps) to 1.9 min (48 atoms, 32 k-points, 4 steps) on 16 vCPUs (AMD EPYC), summing to 6.7 min.", "Our DFT code, r²SCAN single point, 9 runs: from 31 s (24 atoms, 121 k-points, cell with vacuum) to 92 s (48 atoms, 66 k-points, cell with vacuum) on 16 vCPUs (AMD EPYC), summing to 8.9 min.", "Our DFT code, r²SCAN single point, 3 runs (6 atoms): from 75 s (1,936 k-points) to 3.1 min (2,288 k-points) on 4 vCPUs (AMD EPYC), summing to 6.0 min.", "Together these used 6.1 vCPU-hours.", "These runs were for 7 cuts of its faces together."]}}